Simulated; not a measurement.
{"property": "XPS core-level shifts at a defect", "host": "hafnon, HfSiO₄", "formula": "HfSiO4", "space_group": "I4_1/amd", "defect": "N on a site of O next to an interstitial H", "symbol": "N_O–H_i(+2)", "charge": 2, "series": ["Core-level shifts of N in hafnon, HfSiO₄", "Core-level shifts of the host's atoms around a guest on a site of O next to an interstitial H in hafnon, HfSiO₄"], "method": "Every value is calculated by DFT, and not measured, in the plane-wave PAW program VASP 6.6.1. The cell has 180 sites, on a lattice from r²SCAN in our DFT code, with one mean-value k-point, a cutoff of 410 eV and the PAW files H, Hf_sv_GW, N, O and Si_GW. The start is the lowest state of this charge in an earlier search of many sites, shapes and spins, in r²SCAN and HSE06. Its relaxation is in the meta-GGA r²SCAN, as a closed shell. That state's bonds, charges and core levels are used to choose at most three atoms, within 5.5 Å of the defect. On that structure, r²SCAN, the screened hybrid HSE06 and the GGA PBEsol give each one's binding energy as the difference of two total energies (ΔSCF), without and with a whole core hole. Its electron leaves the cell, the valence electrons relax, and the atoms and the other core electrons are held. The hole has no spin, and there is no spin–orbit coupling. Such an energy holds a constant of the PAW file, so only its shift is given, from a reference in the same supercell. Our own code aligns each cell with the perfect one by its far atoms' core levels, and takes out the potential of a charged defect's images, as Kumagai and Oba's point charges (Phys. Rev. B 89, 195205) in the crystal's calculated static permittivity. Bader charges are from critic2, with the smooth valence density summed in the whole density's basins, so they can differ from all-electron ones. The warm-ups start from neutral atoms' density, which in a charged cell draws a harmless warning from VASP's mixer (BRMIX).", "definitions": "A positive shift is to a higher binding energy. It's that between two peaks of one sample, with one Fermi level, in the limit of few defects. A defect that moves the Fermi level also moves all the peaks together, which isn't counted. A charged defect's own potential is counted, with no screening by free carriers or by a nearby defect of the other sign. The initial-state part is from the Kohn–Sham core level in the ground state, and the screening part is the rest, which is negative where the electrons screen the hole better than at the reference. The final state is the one that an SCF with a closed shell reached, and there are no satellites, widths or intensities. Few atoms lie beside a dilute defect, so a shift doesn't show that its peak could be seen. A small v is a vacancy.", "lab_check": "This method missed its lab check, whose mark was a mean miss of 25%. On 36 shifts of a host's atom with one or two known bonds changed, r²SCAN's mean miss was 0.63 eV, or 56% of the measured shifts' mean size (59% in HSE06 and 52% in PBEsol). Of the 34 that were measured at 0.3 eV or more, it gave 33 the right sign and 1 almost no shift, but it gave the smaller shift of Si–H in silicon the wrong sign. All are lines of O, C, Si, Ge or As, so no metal's line was checked, and none was measured at a lone defect in a bulk crystal. They are of the same bond at a surface, at an interface or in a film, where its strain, screening and charge differ. Our shift was too large in 13 of the 14 where our defect was charged (mostly O–H), and too small in 15 of the 22 where it was neutral. On 6 shifts between two forms of a guest, mostly in heavily doped or implanted samples, r²SCAN's mean miss was 2.55 eV (89%), with every sign right. Most of that miss is from two shifts in SiO₂ between forms of opposite charge, which it made about 2.5 times too large.", "known_error": "In our tests in r²SCAN, a cell about twice as large moved 35 shifts at 16 charged defects by a mean 0.02 eV (1.5% of their mean size) and at most 0.08, and 12 shifts at 6 neutral ones by a mean 0.04 eV (6%) and at most 0.15, at a deep defect in silicon. A cutoff of 600 eV with harder PAW files for the light elements moved 20 shifts by a mean 0.01 eV (0.7%). Like atoms' core levels in the perfect cells differ by up to 0.04 eV, and mostly by under 0.01, so a shift of under 0.1 eV means little. Searching 61 defects again, with three times the random moves, found a lower state at 7 of their 183 stable charges (4%).", "notes": ["H has no core level.", "In our tests on a few gas molecules, this PAW file for Hf, with its frozen core, made Hf 4f shifts from the HfO₂ molecule's line about 0.3 eV (19%) larger than all-electron ΔSCF's in PySCF."], "lines": [{"line": "N 1s", "atom": "N1", "which": "the defect's own N", "neighbours_in_r²SCAN": "1 H at 1.03 Å, 1 O at 1.51 Å, 1 Si at 1.83 Å and 1 Hf at 2.20 Å", "Bader_charge_in_r²SCAN_e": -1.04, "against": "the line of N_O(-1) in the same crystal", "note": "With the hole the lowest empty level lies only 0.10 eV in PBEsol above the highest filled one, at this k-point. So some charge may have fallen towards that hole, or another final state may lie close by, and this shift is less sure.", "shift_eV": {"r²SCAN": 6.65, "HSE06": 6.82, "PBEsol": 6.26}, "agreement_between_methods": "The three methods agree on the sign. They span 0.56 eV, or 9% of their mean size.", "parts_in_r²SCAN_eV": {"initial_state": 6.16, "screening": 0.49}, "alignment_and_images_included_in_r²SCAN_eV": 0.84, "reference_sites_in_r²SCAN": [{"neighbours": "1 Si at 1.64 Å and 2 Hf at 2.02 to 2.14 Å", "Bader_charge_e": -1.89}]}, {"line": "Hf 4f", "atom": "Hf8", "which": "the Hf whose bonds the defect changes most, or one of several such, which is on or near a site of its own, 2.2 Å from the nearest part of the defect", "neighbours_in_r²SCAN": "7 O at 2.01 to 2.43 Å and 1 N at 2.20 Å", "Bader_charge_in_r²SCAN_e": 2.67, "against": "the line of Hf in the perfect crystal", "shift_eV": {"r²SCAN": 0.63, "HSE06": 0.65, "PBEsol": 0.59}, "agreement_between_methods": "The three methods agree on the sign. They span 0.06 eV, or 10% of their mean size.", "parts_in_r²SCAN_eV": {"initial_state": 0.65, "screening": -0.02}, "alignment_and_images_included_in_r²SCAN_eV": 0.55, "reference_sites_in_r²SCAN": [{"neighbours": "8 O at 2.12 to 2.26 Å", "Bader_charge_e": 2.74}]}, {"line": "O 1s", "atom": "O3", "which": "the O whose bonds the defect changes most, or one of several such, which is on or near a site of its own, 1.5 Å from the nearest part of the defect", "neighbours_in_r²SCAN": "1 N at 1.51 Å, 1 Si at 1.75 Å and 2 Hf at 2.42 to 2.43 Å", "Bader_charge_in_r²SCAN_e": -1.02, "against": "the line of O in the perfect crystal", "shift_eV": {"r²SCAN": 3.37, "HSE06": 3.49, "PBEsol": 3.27}, "agreement_between_methods": "The three methods agree on the sign. They span 0.22 eV, or 7% of their mean size.", "parts_in_r²SCAN_eV": {"initial_state": 3.68, "screening": -0.31}, "alignment_and_images_included_in_r²SCAN_eV": 0.56, "reference_sites_in_r²SCAN": [{"neighbours": "1 Si at 1.62 Å and 2 Hf at 2.12 to 2.26 Å", "Bader_charge_e": -1.48}]}], "structure_in_r²SCAN": {"shape": "One N lies 0.89 Å from a 3-fold site of O, with 1 H at 1.03 Å, 1 O at 1.51 Å, 1 Si at 1.83 Å and 1 Hf at 2.20 Å. One H lies between the sites, with 1 N at 1.03 Å, 4 O at 1.94 to 2.16 Å and 1 Si at 2.29 Å. Those two atoms are 1.03 Å apart.", "largest_force_eV_per_Å": 0.02, "triplet_above_the_closed_shell_at_this_structure_and_k_point_eV": 4.23, "nearest_and_most_shifted_atoms": {"columns": "atom, x, y and z (Å from the defect's middle), Bader charge (e), and initial-state shift (eV; Hf 4f, N 1s, O 1s and Si 2p) from its own site in the perfect crystal, or for one of the defect's own atoms from its reference", "rows": ["N1 0.103 0.443 -0.244 -1.04 +6.16", "H2 -0.102 -0.443 0.244 +0.52 –", "O3 1.182 -0.079 -1.165 -1.02 +3.68", "Si4 -1.523 0.918 -0.934 +3.16 +0.97", "O5 -0.348 -2.283 -0.349 -1.49 +0.72", "O6 -1.495 -1.056 1.775 -1.49 +0.70", "O7 1.792 -1.066 1.077 -1.49 +0.62", "Hf8 1.916 1.111 0.819 +2.67 +0.65", "Si9 -1.582 -2.310 0.724 +3.19 +0.60", "O10 -1.708 -0.262 -1.996 -1.48 +0.65", "O11 1.783 2.260 -1.158 -1.49 +0.87", "Si12 1.640 1.159 -2.315 +3.17 +1.24", "O13 -2.473 0.976 0.355 -1.50 +1.07", "O14 0.507 1.006 2.545 -1.49 +0.95", "Hf15 1.736 -2.403 -0.778 +2.72 +0.82", "O16 -1.492 2.198 -1.882 -1.49 +0.68", "O17 3.845 0.947 0.275 -1.46 +0.90", "O18 2.959 1.026 2.657 -1.47 +0.83"]}, "references": {"N_O(-1)": "One N lies on a 3-fold site of O, with 1 Si at 1.64 Å and 2 Hf at 2.02 to 2.14 Å."}, "primitive_cell_Å": ["3.2906 3.2906 2.9854", "-3.2906 -3.2906 2.9854", "3.2906 -3.2906 -2.9854"], "supercell_matrix": [[3, 1, 1], [-1, 0, 2], [-2, -3, -2]], "nearest_image_Å": 13.7}, "run_times": ["r²SCAN relaxation in VASP, with core levels and a triplet's single point, 2 runs (180 to 181 atoms): 1,528 to 4,523 s each on 16 vCPUs (AMD EPYC, Intel Xeon).", "r²SCAN relaxation of the perfect cell in VASP, with core levels (180 atoms): 632 s on 16 vCPUs (AMD EPYC).", "r²SCAN single point in VASP, and its Bader charges in critic2, 3 runs (180 to 181 atoms): 384 to 599 s each on 16 vCPUs (AMD EPYC, Intel Xeon).", "r²SCAN single points without a core hole and with each, in VASP, from a semilocal warm-up, 4 runs (180 to 181 atoms): 564 to 1,190 s each on 16 vCPUs (AMD EPYC).", "HSE06 single point without a core hole, in VASP, from a semilocal warm-up, 3 runs (180 to 181 atoms): 2,221 to 2,858 s each on 16 vCPUs (AMD EPYC, Intel Xeon).", "HSE06 single point with a core hole, in VASP, from a semilocal warm-up, 6 runs (180 to 181 atoms): 1,907 to 3,148 s each on 16 vCPUs (AMD EPYC, Intel Xeon).", "PBEsol single points without a core hole and with each, in VASP, from a semilocal warm-up, 4 runs (180 to 181 atoms): 298 to 1,221 s each on 16 vCPUs (AMD EPYC, Intel Xeon).", "PBEsol single point without a core hole, in VASP, from a semilocal warm-up (180 atoms): 259 s on 16 vCPUs (AMD EPYC)."]}